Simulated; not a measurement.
{"formula": "LuNi4Cd", "space_group": "F-43m", "property": "electron–phonon coupling and superconductivity", "method": {"name": "Harmonic phonons and their coupling to the electrons by linear response in r²SCAN, without spin–orbit coupling, and then the isotropic Eliashberg equations, with an assumed μ* of 0.13, the conventional value (arXiv:cond-mat/9604124), which we take at the phonons' root mean square energy", "program": "dft", "known_error": "In our tests on 39 superconductors it gave 0.3 to 5.5 times the measured transition temperature, and typically 1.3 times, on 20 its λ was typically 1.5 times the value inferred from experiment, and a few metals that hardly superconduct, or don't, got transitions of up to 12 K."}, "notes": ["The mesh of phonons stands for a supercell 12 Å wide. The electrons' smearing of 0.4 eV, with which the phonons were calculated, can hide a weak charge-density wave. For the sums over the Fermi surface, the phonons and their coupling were interpolated onto a much denser mesh.", "A transition temperature of zero means that none was found down to 0.1 K."], "caution": "The crystal's structure or ground state is in some doubt; see the notes after the results.", "structure": {"cell": {"a": 6.901}, "sites": [["Lu", "4a", 0, 0, 0], ["Ni", "16e", 0.6242, 0.6242, 0.6242], ["Cd", "4c", 0.25, 0.25, 0.25]], "relaxed_in": "r²SCAN", "starting_structure": "a calculated one from the Materials Project"}, "values": {"electron_phonon_coupling_lambda": 0.14, "lambda_by_the_element_that_moves": {"Lu": 0.02, "Ni": 0.1, "Cd": 0.02}, "three_lowest_branches_share_of_lambda_percent": 12, "most_strongly_coupled_share_of_the_zone_that_gives_half_of_lambda_percent": 44, "superconducting_temperature_K": 0.0, "superconducting_temperature_at_other_mu_star_K": {"0.10": 0, "0.16": 0}, "superconducting_temperature_anisotropic_K": 0.0, "sommerfeld_coefficient_with_phonon_enhancement_mJ_per_K2_per_mol_of_formula_units": 10, "states_of_both_spins_at_fermi_level_per_eV_per_atom": 0.65, "plasma_energy_eV": 3.8, "root_mean_square_fermi_speed_1e6_m_per_s": 0.34, "coupling_weighted_logarithmic_mean_phonon_energy_meV": 19, "coupling_weighted_root_mean_square_phonon_energy_meV": 21, "lambda_times_mean_square_phonon_energy_meV2": 59, "phonon_energy_below_which_half_of_lambda_lies_meV": 19, "highest_phonon_energy_meV": 39}, "ground_state": {"method": "r²SCAN", "program": "dft", "energy_above_hull_meV_per_atom": 0, "magnetic_order": "none", "kind_of_order_is_decided_in_this_method": false}, "notes_on_the_results": {"notes": ["With an eighth of the points on the mesh for the Fermi surface, λ comes out 1% lower. The full mesh's density of states is within 3% of the converged one. The phonons' own mesh wasn't refined. At q = (0.5, 0.5, 0.5) in the reciprocal axes of the cell that is given, where a distortion would double the primitive cell, the phonons are merely interpolated, so an instability there could be missed.", "The remaining notes are on the crystal's structure and ground state.", "A rougher run with a net moment of 1 μB held in the primitive cell lay 6.2 meV per atom lower, so a state with moments probably lies lower."]}, "run_times": {"this_property": ["r²SCAN single point, 2 runs (6 atoms): 6 s (5×5×5 k-mesh) and 11 s (10×10×10 k-mesh) on 4 vCPUs (AMD EPYC).", "r²SCAN relaxation (6 atoms, 8×8×8 k-mesh, 4 steps): 12 s on 4 vCPUs (AMD EPYC).", "r²SCAN DFPT electron–phonon coupling with its ground state, Boltzmann resistivity and Eliashberg equations (6 atoms, 432 k-points, 16-point q-mesh, 8,192-point fine k- and q-mesh): 15 min on 16 vCPUs (AMD EPYC).", "Together these used 3.9 vCPU-hours."]}}